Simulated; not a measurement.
{"formula": "Ni5Rh5Ir2", "space_group": "C2/m", "property": "Bader charges", "method": {"name": "r²SCAN, with Bader's analysis of the density", "program": "our DFT code", "known_error": "In our tests on over 100 crystals, our DFT code's and VASP's mean charges of an element differed by 0.01 e in the median, and by about 0.3 e at most, in perchlorates, where our DFT code's match a calculation with all the electrons."}, "notes": ["Sites are numbered by element in the order of the structure's list, and are given only where an element's atoms differ by 0.05 e or more.", "A Bader charge is not an oxidation state: in a salt it's usually smaller, and in an alloy it also counts how the atoms share the space.", "Our own script averages the atoms' charges, and gives any maximum of the density on a bond between two like atoms of a non-metal or metalloid to those atoms.", "Electrons between the atoms, as in an electride, count as an atom's unless the density has a maximum there.", "The values leave out spin–orbit coupling.", "The remaining notes are on the crystal's structure and ground state.", "r²SCAN can give a metal moments that are too large, or that the real one lacks, and can choose the wrong order."], "values": {"mean_charges_e": {"Ni": 0.22, "Rh": -0.09, "Ir": -0.33}, "charges_of_unlike_sites_e": {"Ni1": 0.27, "Ni2": 0.19, "Ni3": 0.23, "Rh1": -0.13, "Rh2": -0.09, "Rh3": -0.07}, "mean_basin_volumes_Å3": {"Ni": 10.1, "Rh": 13.9, "Ir": 15.7}}, "structure": {"cell": {"a": 11.219, "b": 3.654, "c": 8.32, "beta": 117.37}, "sites": [["Ni", "2a", 0, 0, 0], ["Ni", "4i", 0.0793, 0, 0.7469], ["Ni", "4i", 0.1662, 0, 0.4996], ["Rh", "2d", 0, 0.5, 0.5], ["Rh", "4i", 0.2489, 0, 0.2542], ["Rh", "4i", 0.3358, 0, 0.0049], ["Ir", "4i", 0.4167, 0, 0.7471]], "relaxed_in": "r²SCAN", "starting_structure": "a calculated one from the Alexandria database"}, "ground_state": {"method": "r²SCAN", "program": "our DFT code", "energy_above_hull_meV_per_atom": 47, "magnetic_order": "ferromagnetic"}, "run_times": {"this_property": ["Our DFT code, r²SCAN single point with Bader charges (12 atoms, 735 k-points, spin-polarised): 61 s on 16 vCPUs (AMD EPYC)."]}}